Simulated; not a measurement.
{"material": "monolayer PbI₂ on W(110)", "family": "contacts to monolayer semiconductors", "design": {"channel": "PbI2", "contact": "W", "face": null}, "system": "monolayer PbI₂ on W(110)", "channel": "PbI₂", "contact": "W", "contact_structure": "bcc", "contact_face": "(110)", "method": "One unstrained sheet on a slab of the contact, relaxed in r²SCAN+rVV10 by our DFT code, with 0.1 eV of Gaussian smearing, from a structure that the learned potential PET-MAD had chosen and relaxed. The Fermi level and the electrostatic potential are from r²SCAN+rVV10 single points in our DFT code. The work of separation is from r²SCAN+rVV10 single points on the whole and its two parts, in our DFT code. The free sheet's HSE06 band edges, from our DFT code, with spin–orbit shifts from HSE06 runs with and without the coupling in our DFT code, are placed by the electrostatic potential at the sheet's innermost atoms. The values are the cells' weighted mean. The check against measurements used spin–orbit shifts from r²SCAN+rVV10 in VASP, and wasn't repeated with the shifts that are used here.", "check_against_measurements": {"summary": "Against published spectra of 18 monolayers on clean conductors (such as those of Bruix et al.), hole barriers were 0.20 eV off (root mean square, and 0.64 at worst), and the change from one channel to another 0.13 eV off, while three monolayer transistors' electron barriers (Xing et al. and Liu et al.) were 0.16 to 0.63 eV under the calculated ones. The change from one contact to another is much less sure: in those spectra it was 0.23 eV off, no better than predicting no change (0.20), and in devices, mostly of thicker flakes that were calculated as one sheet, it was 0.34 eV off against 0.42, a gain that rests on one laboratory's series, with only 5 of 14 large calculated changes measured at half their size or more. One more measured contact gave no result, as its relaxation didn't settle. A later comparison, with one spectrum each of MoSSe, WSSe, PtTe₂, phosphorene, arsenene and PbI₂ (such as that of Sakano et al.), was worse: their hole barriers were 0.38 eV off (0.73 for phosphorene), and a change of channel 0.41 eV, against 0.73 for predicting none. Beyond those, only the dichalcogenides of Mo and W, PtSe₂, InSe and GaSe were compared. The other properties, the metallic compounds and most of the other contacts weren't.", "properties": {"electron barrier": {"bar": "missed, with an error of 0.23 eV in a change of contact in spectra, against 0.20 for predicting no change, though it met the bar in devices and, over all the spectra, for a change of channel", "least_change_taken_as_resolved": "0.45 eV"}, "hole barrier": {"bar": "missed, with an error of 0.23 eV in a change of contact in spectra, against 0.20 for predicting no change, though it met the bar in devices and, over all the spectra, for a change of channel", "least_change_taken_as_resolved": "0.45 eV"}}, "failed": {"a barrier's change between two contacts, against spectra": "an error in a change of 0.23 eV, against a bar of 0.40 and 0.20 for predicting no change, though it beat that against devices"}}, "limits": "This is an ideal, clean and static contact to an undoped sheet, unlike a metal that is evaporated straight onto one. The free sheet's edges are moved rigidly, which leaves out the contact's screening of the gap and the mixing of their states. Barriers read from transistors can be far lower. Only pure Fe, Co and Ni have spin, and no charge density wave is looked for, though a contact's free top layer can relax into one. The sheet can shift one thin slab's work function by up to about 0.3 eV.", "caution": "Some of these results are doubtful; see the notes after them.", "definitions": "The electron barrier is the sheet's conduction edge less the Fermi level, and the hole barrier the Fermi level less its valence edge. The spacing is between the two facing planes of atoms. The work of separation parts the two without letting either relax.", "free_sheet": {"structure": "1T", "lattice_A": [4.556, 4.556], "ionisation_energy_eV": 6.732, "electron_affinity_eV": 4.278}, "values": {"electron_barrier_eV": 1.235, "hole_barrier_eV": 1.219, "work_function_of_slab_underside_eV": 4.907, "vacuum_level_change_on_adding_sheet_eV": -0.268, "rigid_work_of_separation_J_per_m2": 2.364, "spacing_between_outer_planes_A": 2.401}, "cells": [{"contact_thickness": "4 planes", "contact_strains": [0.019, -0.0016], "area_A2": 71.9, "weight": 0.5, "values": {"electron_barrier_eV": 1.234, "hole_barrier_eV": 1.22, "work_function_of_slab_underside_eV": 4.92, "vacuum_level_change_on_adding_sheet_eV": -0.28, "rigid_work_of_separation_J_per_m2": 2.371, "spacing_between_outer_planes_A": 2.396}, "largest_force_eV_per_A": 0.031, "structure_from_learned_potential": {"cell_A": [[4.556, 0.0, 0.0], [0.0, 15.782, 0.0], [0.0, 0.0, 29.142]], "symbols": ["I", "Pb", "I", "I", "Pb", "I", "I", "Pb", "I", "I", "Pb", "I", "W", "W", "W", "W", "W", "W", "W", "W", "W", "W", "W", "W", "W", "W", "W", "W", "W", "W", "W", "W", "W", "W", "W", "W", "W", "W", "W", "W", "W", "W", "W", "W", "W", "W", "W", "W", "W", "W", "W", "W"], "positions_A": [[2.289, 0.798, 22.142], [2.651, 1.66, 19.205], [3.328, 3.179, 15.903], [4.044, 4.317, 20.226], [3.398, 6.879, 18.637], [5.561, 6.244, 16.058], [1.029, 8.564, 19.923], [0.369, 12.151, 16.207], [3.138, 9.407, 15.994], [2.383, 13.294, 18.793], [4.543, 15.032, 20.393], [5.95, 15.727, 15.893], [-0.036, -0.009, 13.496], [2.288, 1.563, 13.636], [0.04, 3.148, 13.469], [2.277, 4.729, 13.597], [-0.02, 6.322, 13.491], [2.269, 7.901, 13.576], [0.002, 9.501, 13.532], [2.244, 11.065, 13.621], [-0.023, 12.651, 13.502], [2.282, 14.187, 13.61], [0.0, 14.203, 11.378], [2.278, 0.0, 11.378], [0.0, 1.578, 11.378], [2.278, 3.156, 11.378], [0.0, 4.734, 11.378], [2.278, 6.313, 11.378], [0.0, 7.891, 11.378], [2.278, 9.469, 11.378], [0.0, 11.047, 11.378], [2.278, 12.625, 11.378], [4.556, 12.625, 9.142], [2.278, 14.203, 9.142], [4.556, 0.0, 9.142], [2.278, 1.578, 9.142], [4.556, 3.156, 9.142], [2.278, 4.734, 9.142], [0.0, 6.313, 9.142], [2.278, 7.891, 9.142], [0.0, 9.469, 9.142], [2.278, 11.047, 9.142], [4.556, 11.047, 7.0], [2.278, 12.625, 7.0], [4.556, 14.203, 7.0], [2.278, 0.0, 7.0], [4.556, 1.578, 7.0], [2.278, 3.156, 7.0], [4.556, 4.734, 7.0], [2.278, 6.313, 7.0], [0.0, 7.891, 7.0], [2.278, 9.469, 7.0]]}, "structure_after_dft": {"cell_A": [[4.556, 0.0, 0.0], [0.0, 15.782, 0.0], [0.0, 0.0, 29.142]], "symbols": ["I", "Pb", "I", "I", "Pb", "I", "I", "Pb", "I", "I", "Pb", "I", "W", "W", "W", "W", "W", "W", "W", "W", "W", "W", "W", "W", "W", "W", "W", "W", "W", "W", "W", "W", "W", "W", "W", "W", "W", "W", "W", "W", "W", "W", "W", "W", "W", "W", "W", "W", "W", "W", "W", "W"], "positions_A": [[3.796, 1.179, 22.1], [4.433, 1.094, 19.066], [3.373, 3.198, 15.97], [5.848, 3.964, 19.565], [3.779, 6.148, 18.632], [5.76, 6.355, 15.973], [1.338, 8.105, 19.625], [1.794, 12.555, 16.088], [3.273, 9.584, 15.939], [3.823, 13.599, 19.094], [6.157, 14.975, 20.904], [5.906, 15.795, 15.934], [-0.03, -0.013, 13.515], [2.276, 1.573, 13.601], [0.036, 3.152, 13.507], [2.276, 4.728, 13.602], [-0.028, 6.314, 13.498], [2.289, 7.899, 13.591], [0.025, 9.472, 13.51], [2.244, 11.018, 13.58], [-0.017, 12.618, 13.576], [2.308, 14.218, 13.596], [0.0, 14.203, 11.39], [2.278, 0.0, 11.39], [0.0, 1.578, 11.39], [2.278, 3.156, 11.39], [0.0, 4.734, 11.39], [2.278, 6.313, 11.39], [0.0, 7.891, 11.39], [2.278, 9.469, 11.39], [0.0, 11.047, 11.39], [2.278, 12.625, 11.39], [4.556, 12.625, 9.159], [2.278, 14.203, 9.159], [4.556, 0.0, 9.159], [2.278, 1.578, 9.159], [4.556, 3.156, 9.159], [2.278, 4.734, 9.159], [0.0, 6.313, 9.159], [2.278, 7.891, 9.159], [0.0, 9.469, 9.159], [2.278, 11.047, 9.159], [4.556, 11.047, 7.018], [2.278, 12.625, 7.018], [4.556, 14.203, 7.018], [2.278, 0.0, 7.018], [4.556, 1.578, 7.018], [2.278, 3.156, 7.018], [4.556, 4.734, 7.018], [2.278, 6.313, 7.018], [0.0, 7.891, 7.018], [2.278, 9.469, 7.018]]}}, {"contact_thickness": "5 planes", "contact_strains": [0.019, -0.0016], "area_A2": 71.9, "weight": 0.5, "values": {"electron_barrier_eV": 1.237, "hole_barrier_eV": 1.217, "work_function_of_slab_underside_eV": 4.894, "vacuum_level_change_on_adding_sheet_eV": -0.256, "rigid_work_of_separation_J_per_m2": 2.358, "spacing_between_outer_planes_A": 2.405}, "largest_force_eV_per_A": 0.041, "structure_from_learned_potential": {"cell_A": [[4.556, 0.0, 0.0], [0.0, 15.782, 0.0], [0.0, 0.0, 31.421]], "symbols": ["I", "Pb", "I", "I", "Pb", "I", "I", "Pb", "I", "I", "Pb", "I", "W", "W", "W", "W", "W", "W", "W", "W", "W", "W", "W", "W", "W", "W", "W", "W", "W", "W", "W", "W", "W", "W", "W", "W", "W", "W", "W", "W", "W", "W", "W", "W", "W", "W", "W", "W", "W", "W", "W", "W", "W", "W", "W", "W", "W", "W", "W", "W", "W", "W"], "positions_A": [[4.646, 14.931, 21.195], [2.484, 16.592, 22.814], [5.424, 17.317, 18.136], [4.745, 18.325, 24.421], [4.203, 18.963, 21.488], [8.022, 20.524, 18.146], [2.719, 21.604, 22.335], [3.276, 24.248, 20.855], [5.661, 23.623, 18.2], [5.622, 25.866, 22.184], [6.699, 29.651, 18.474], [8.203, 26.771, 18.246], [-0.026, -0.021, 15.845], [2.292, 1.563, 15.728], [-0.011, 3.155, 15.86], [2.236, 4.732, 15.696], [0.007, 6.31, 15.842], [2.306, 7.905, 15.708], [0.011, 9.494, 15.831], [2.27, 11.075, 15.76], [0.023, 12.653, 15.86], [2.276, 14.216, 15.737], [0.0, 14.203, 13.613], [2.278, 0.0, 13.613], [0.0, 1.578, 13.613], [2.278, 3.156, 13.613], [0.0, 4.734, 13.613], [2.278, 6.313, 13.613], [0.0, 7.891, 13.613], [2.278, 9.469, 13.613], [0.0, 11.047, 13.613], [2.278, 12.625, 13.613], [4.556, 12.625, 11.372], [2.278, 14.203, 11.372], [4.556, 0.0, 11.372], [2.278, 1.578, 11.372], [4.556, 3.156, 11.372], [2.278, 4.734, 11.372], [0.0, 6.313, 11.372], [2.278, 7.891, 11.372], [0.0, 9.469, 11.372], [2.278, 11.047, 11.372], [4.556, 11.047, 9.141], [2.278, 12.625, 9.141], [4.556, 14.203, 9.141], [2.278, 0.0, 9.141], [4.556, 1.578, 9.141], [2.278, 3.156, 9.141], [4.556, 4.734, 9.141], [2.278, 6.313, 9.141], [0.0, 7.891, 9.141], [2.278, 9.469, 9.141], [0.0, 9.469, 7.0], [2.278, 11.047, 7.0], [0.0, 12.625, 7.0], [2.278, 14.203, 7.0], [0.0, 0.0, 7.0], [2.278, 1.578, 7.0], [0.0, 3.156, 7.0], [2.278, 4.734, 7.0], [0.0, 6.313, 7.0], [2.278, 7.891, 7.0]]}, "structure_after_dft": {"cell_A": [[4.556, 0.0, 0.0], [0.0, 15.782, 0.0], [0.0, 0.0, 31.421]], "symbols": ["I", "Pb", "I", "I", "Pb", "I", "I", "Pb", "I", "I", "Pb", "I", "W", "W", "W", "W", "W", "W", "W", "W", "W", "W", "W", "W", "W", "W", "W", "W", "W", "W", "W", "W", "W", "W", "W", "W", "W", "W", "W", "W", "W", "W", "W", "W", "W", "W", "W", "W", "W", "W", "W", "W", "W", "W", "W", "W", "W", "W", "W", "W", "W", "W"], "positions_A": [[3.007, 15.337, 21.234], [0.676, 16.688, 23.06], [5.467, 17.383, 18.153], [3.033, 18.625, 24.323], [2.43, 18.64, 21.284], [8.08, 20.58, 18.15], [1.074, 21.507, 21.828], [3.146, 23.744, 20.924], [5.759, 23.762, 18.291], [5.598, 25.712, 21.891], [5.095, 29.902, 18.294], [8.144, 26.906, 18.14], [-0.029, 0.02, 15.82], [2.307, 1.567, 15.738], [-0.001, 3.155, 15.843], [2.235, 4.732, 15.716], [-0.001, 6.302, 15.801], [2.293, 7.892, 15.733], [-0.013, 9.477, 15.82], [2.252, 11.052, 15.725], [0.027, 12.6, 15.8], [2.302, 14.198, 15.79], [0.0, 14.203, 13.617], [2.278, 0.0, 13.617], [0.0, 1.578, 13.617], [2.278, 3.156, 13.617], [0.0, 4.734, 13.617], [2.278, 6.313, 13.617], [0.0, 7.891, 13.617], [2.278, 9.469, 13.617], [0.0, 11.047, 13.617], [2.278, 12.625, 13.617], [4.556, 12.625, 11.396], [2.278, 14.203, 11.396], [4.556, 0.0, 11.396], [2.278, 1.578, 11.396], [4.556, 3.156, 11.396], [2.278, 4.734, 11.396], [0.0, 6.313, 11.396], [2.278, 7.891, 11.396], [0.0, 9.469, 11.396], [2.278, 11.047, 11.396], [4.556, 11.047, 9.168], [2.278, 12.625, 9.168], [4.556, 14.203, 9.168], [2.278, 0.0, 9.168], [4.556, 1.578, 9.168], [2.278, 3.156, 9.168], [4.556, 4.734, 9.168], [2.278, 6.313, 9.168], [0.0, 7.891, 9.168], [2.278, 9.469, 9.168], [0.0, 9.469, 7.031], [2.278, 11.047, 7.031], [0.0, 12.625, 7.031], [2.278, 14.203, 7.031], [0.0, 0.0, 7.031], [2.278, 1.578, 7.031], [0.0, 3.156, 7.031], [2.278, 4.734, 7.031], [0.0, 6.313, 7.031], [2.278, 7.891, 7.031]]}}], "notes_on_the_results": {"notes": ["a bond in the sheet has changed by over 10%, so the barriers only say where the free sheet's edges would lie"]}, "run_times": ["starting structure from the learned potential PET-MAD, 2 runs (52 to 62 atoms): 65 to 66 s each on 16 vCPUs (AMD EPYC).", "r²SCAN+rVV10 relaxation in our DFT code, 3 runs (52 to 62 atoms): 160 to 2,692 s each on 16 vCPUs (AMD EPYC).", "r²SCAN+rVV10 single point in our DFT code, 2 runs (52 to 62 atoms): 116 to 187 s each on 16 vCPUs (AMD EPYC).", "r²SCAN+rVV10 single points on the whole and its two parts in our DFT code, 2 runs (52 to 62 atoms): 190 to 275 s each on 16 vCPUs (AMD EPYC).", "HSE06 run on the free sheet of PbI₂ for its spin–orbit shifts, without the coupling, started from r²SCAN, in our DFT code (3 atoms): 760 s on 16 vCPUs (Intel Xeon).", "HSE06 run on the free sheet of PbI₂ for its spin–orbit shifts, with the coupling, started from r²SCAN, in our DFT code (3 atoms): 3,174 s on 16 vCPUs (Intel Xeon)."]}